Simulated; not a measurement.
{"formula": "Ni14GaSn", "space_group": "P4/mmm", "property": "plasma frequency and Fermi velocity", "method": {"name": "r²SCAN", "program": "The DFT code and BoltzTraP2 26.3.1", "known_error": "In our tests on 28 metals, its plasma frequencies missed the measured ones by 13% in the median and were mostly too high, most of all in the magnets Fe and FeSn, at 1.7 and 2.6 times the measured."}, "notes": ["BoltzTraP2 interpolated the bands from 700 irreducible k-points. The sums over the Fermi surface are at 300 K, without spin–orbit coupling. The plasma frequency is Drude's, unscreened. All electrons are taken to have one mean free path λ, which isn't calculated. Correlations that make electrons heavier are left out.", "These are the figures of the magnetic order that is given, and can change much with that order.", "The remaining notes are on the crystal's structure and ground state.", "r²SCAN can give a metal moments that are too large, or that the real one lacks, and can choose the wrong order."], "caution": "The crystal's structure or ground state is in some doubt; see the notes after the results.", "structure": {"cell": {"a": 5.041, "c": 7.065}, "sites": [["Ni", "1a", 0, 0, 0], ["Ni", "1c", 0.5, 0.5, 0], ["Ni", "2e", 0, 0.5, 0.5], ["Ni", "2f", 0, 0.5, 0], ["Ni", "8r", 0.2458, 0.2458, 0.2378], ["Ga", "1b", 0, 0, 0.5], ["Sn", "1d", 0.5, 0.5, 0.5]], "relaxed_in": "r²SCAN", "starting_structure": "a calculated one from the Alexandria database"}, "values": {"plasma_frequency_eV": 4.22, "rms_fermi_velocity_1e5_m_per_s": 2.73, "resistivity_times_mean_free_path_1e-16_ohm_m2": 10.4, "lowest_plasma_frequency_eV": 3.79, "highest_plasma_frequency_eV": 4.42, "resistivity_times_mean_free_path_along_best_axis_1e-16_ohm_m2": 9.81, "resistivity_times_mean_free_path_along_worst_axis_1e-16_ohm_m2": 11.9, "spin_polarisation_of_current_percent": 49}, "ground_state": {"method": "r²SCAN", "program": "dft", "energy_above_hull_meV_per_atom": 42, "magnetic_order": "ferromagnetic", "kind_of_order_is_decided_in_this_method": false}, "notes_on_the_results": {"notes": ["The plasma frequency is 4.42 eV in the ab plane and 3.79 along c, with a root mean square of 4.22.", "The resistivity times λ is 9.81 × 10⁻¹⁶ Ω m² in the ab plane and 11.9 along c, with a harmonic mean of 10.4.", "The mean plasma frequency is 3.64 eV for the majority spin and 2.14 eV for the minority spin, which add in squares. In these sums the two spins have 0.14 and 0.88 states per eV and atom, with root-mean-square velocities of 6.29 and 1.49 × 10⁵ m/s. With one relaxation time, the current's spin polarisation is 49%, in favour of the majority spin.", "The remaining notes are on the crystal's structure and ground state.", "The magnetic order is undecided, since the lowest states are too close to rank with confidence."]}, "run_times": {"this_property": ["r²SCAN single point with band energies, 12 runs (16 atoms, 1,176 k-points, spin-polarised): from 40 s to 3.7 min (both of those: bands at 160 k-points) on 16 vCPUs, summing to 18 min.", "BoltzTraP2, band interpolation and Boltzmann transport, 4 runs (16 atoms): from 22 s (27 bands, 50 irreducible k-points) to 45 s (28 bands, 275 irreducible k-points) on 4 vCPUs (AMD EPYC), summing to 2.2 min.", "Together these used 4.9 vCPU-hours."]}}